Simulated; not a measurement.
{"formula": "MgCdS2", "space_group": "Pna2_1", "property": "relaxed structure and formation energy", "method": {"name": "r²SCAN", "program": "dft", "known_error": "On compounds other than oxides and halides in our tests, it missed measured formation enthalpies by 0.06 eV per atom and volumes by 1.6% on average. Its competing phases and elements may have used one too. Put on one zero, their energies agreed within 0.13 meV per atom in nine of ten, but about one magnetic run in fifty ended in another state."}, "notes": ["A learned potential took the relaxation's first steps, and DFT finished it. No distortion of lower symmetry was looked for, except any that an order of spins or orbitals brings, so the crystal may be unstable against one.", "The hull is built from a list of measured and predicted phases of these elements, in the same method. Most of those were relaxed by a learned potential and then loosely by DFT, which in a few left the potential's cell as it was.", "A label such as S1 counts that element's sites, in the structure's order.", "The formation energy is relative to hcp Mg, hcp Cd and orthorhombic S₈.", "The gap in r²SCAN is typically 20 to 30% too narrow, by our tests."], "structure": {"cell": {"a": 7.085, "b": 8.175, "c": 6.623}, "sites": [["Mg", "4a", 0.0823, 0.1255, 0], ["Cd", "4a", 0.0853, 0.6244, 0.0002], ["S", "4a", 0.0766, 0.1184, 0.37], ["S", "4a", 0.0893, 0.6317, 0.3858]], "relaxed_in": "r²SCAN", "before_relaxation": {"source": "a calculated one from the Alexandria database", "space_group": "Pna2_1", "cell": {"a": 7.137, "b": 8.227, "c": 6.675}, "sites": [["Mg", "4a", 0.0836, 0.1254, 0], ["Cd", "4a", 0.0859, 0.6247, 0.0001], ["S", "4a", 0.0759, 0.1179, 0.3694], ["S", "4a", 0.0886, 0.632, 0.3857]]}}, "values": {"formation_energy_eV_per_atom": -1.232, "energy_above_hull_meV_per_atom": 11, "cohesive_energy_eV_per_atom": 3.4, "band_gap_eV": 2.81, "gap_is_direct": true, "least_direct_gap_eV": 2.81, "density_g_per_cm3": 3.48, "volume_Å3_per_atom": 23.98, "magnetic_order": "none", "dimensions_of_bonding": 3, "is_polar": true, "nearest_neighbours_Å": {"Mg–S": 2.45, "Cd–S": 2.55}, "neighbours": {"Mg": "4 S at 2.45 Å [MgS₄ tetrahedron]", "Cd": "4 S at 2.55 Å [CdS₄ tetrahedron]", "S1": "2 Mg at 2.45 Å and 2 Cd at 2.55 Å", "S2": "2 Mg at 2.45 Å and 2 Cd at 2.55 Å"}, "lowest_mixture_of_other_formulas": [{"formula": "CdS", "space_group": "P6_3mc", "share_of_atoms": 0.5, "formation_energy_eV_per_atom": -0.81, "structure_is_from": "the Materials Project"}, {"formula": "MgS", "space_group": "Fm-3m", "share_of_atoms": 0.5, "formation_energy_eV_per_atom": -1.677, "structure_is_from": "the Materials Project"}], "energy_above_that_mixture_meV_per_atom": 11}, "notes_on_the_results": {"notes": ["Through its 4 S, Mg shares corners with 4 Mg (Mg–S–Mg 112 to 113°) and 8 Cd. Through its 4 S, Cd shares corners with 8 Mg and 4 Cd (Cd–S–Cd 106 to 107°).", "Another structure of this formula, one built by analogy in space group P-4m2, lies 6 meV per atom above the crystal.", "No moments survive from a start with parallel spins.", "The band gap is direct, at Γ."]}, "run_times": {"relaxation_and_ground_state": ["The learned potential PET-MAD, first guess at the structure, which DFT may not use (16 atoms): 13 s on 4 vCPUs (Intel Xeon).", "r²SCAN single point, 2 runs (16 atoms): 32 s (36 k-points, spin-polarised) and 39 s (96 k-points) on 4 vCPUs (AMD EPYC).", "r²SCAN relaxation (16 atoms, 36 k-points, 3 steps): 11 s on 16 vCPUs (AMD EPYC).", "r²SCAN single point with band energies (16 atoms, 36 k-points, bands at 66 k-points): 17 s on 16 vCPUs (AMD EPYC).", "r²SCAN single point with band energies (16 atoms, 36 k-points, bands at 4 k-points): 20 s on 4 vCPUs (AMD EPYC).", "Together these used 14 vCPU-minutes."]}}